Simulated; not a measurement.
{"formula": "BaSO4", "space_group": "Pnma", "property": "the electronic and static permittivities, Born charges and optical vibrations at Γ", "method": {"name": "the dielectric response, starting from the crystal as relaxed in LDA", "program": "our DFT code", "run_in": "LDA", "as_run": ["Our DFT code calculated the response to a field and the vibrations at Γ by perturbation theory in LDA, for the relaxed crystal."], "by_quantity": ["birefringence: LDA, of the electrons alone, at long wavelengths; in size", "refractive index: LDA, of the electrons alone, at long wavelengths"], "in_general": "Perturbation theory gives the electronic permittivity and, except in most magnets, the Born charges. Where it can't take the ground state's functional, another stands in. Harmonic vibrations give the ions' part. Against measurements, r²SCAN's electronic permittivity was typically 5% off (HSE06's 2%), at worst 31% high or 66% low, and the top frequency 3%. Across 120 crystals, r²SCAN's static permittivity was typically 4% off below 20, and 21% above. Our DFT code gives the electrons' response and force constants. A repeat uses VASP. Our own scripts take slopes where runs give only forces or Berry phases, impose symmetry and sum rules, find the modes, and apply Gonze and Lee's formulas."}, "notes": ["Our DFT code calculated the response to a field and the vibrations at Γ by perturbation theory in LDA, for the relaxed crystal."], "structure": {"cell": {"a": 8.73, "b": 5.312, "c": 7.02}, "sites": [["Ba", "4c", 0.1844, 0.25, 0.1571], ["S", "4c", 0.0637, 0.25, 0.6912], ["O", "4c", 0.1874, 0.25, 0.5478], ["O", "4c", 0.4105, 0.25, 0.8946], ["O", "8d", 0.0814, 0.0238, 0.8144]], "relaxed_in": "LDA", "starting_structure": "a measured one from the Crystallography Open Database"}, "values": {"electronic_permittivity": 3.0, "static_permittivity": 11.6, "refractive_index": 1.731, "birefringence": 0.019, "lowest_optical_vibration_at_Γ_in_cm⁻¹": 46, "highest_vibration_at_Γ_without_the_longitudinal_shift_in_cm⁻¹": 1223, "highest_vibration_at_Γ_with_the_longitudinal_shift_in_cm⁻¹": 1235}, "notes_on_the_results": {"notes": ["Electronic permittivity ε∞, with the ions held: 3.04 along a, 2.98 along b and 2.98 along c, with a mean of 3.00. Well below the gap and above the vibrations, the mean gives a refractive index of 1.731, and the birefringence is 0.019.", "Born charges in e, as means over directions: Ba +2.85, S +3.55, O1 −1.57 (principal values −2.33, −1.25 and −1.13), O2 −1.53 (principal values −2.53, −1.07 and −0.99), O3 −1.65 (principal values −2.32, −1.35 and −1.27).", "Static permittivity, with the ions free and the cell held: 8.67 along a, 17.7 along b and 8.50 along c, with a mean of 11.6. Of the 8.63 that the ions add to the mean, 4.16 comes from the vibration at 63 cm⁻¹ (kinetic energy 66% O and 24% Ba), 0.74 from that at 86 cm⁻¹ (65% O and 32% Ba) and 0.74 from that at 113 cm⁻¹ (46% Ba and 46% O). The polar vibrations' mean frequency, weighted by what each adds and taken over inverse squares, is 81 cm⁻¹.", "Optical vibrations at Γ, without the longitudinal shift, run from 46 to 1223 cm⁻¹, and number 69. The lowest one's kinetic energy is 46% Ba and 45% O, and the highest one's 55% O and 45% S. With the field that a long polar wave brings, the highest frequency in any direction is 1235 cm⁻¹."]}, "run_times": {"this_calculation": ["Our DFT code, LDA DFPT Γ-point phonons, permittivity and Born charges with their ground state (24 atoms, 36 k-points): 4.0 min on 16 vCPUs (Intel Xeon)."]}}